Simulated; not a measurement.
{"formula": "Rb2AuBr5", "space_group": "I4mm", "property": "effective masses", "method": {"name": "r²SCAN+rVV10 without spin–orbit coupling or phonons, as the bare bands' conductivity masses, averaged over each edge's carriers at 300 K", "program": "The DFT code and BoltzTraP2 26.3.1", "known_error": "We have no test on the edges of a gap that may lie between d levels, whose masses depend strongly on the functional."}, "notes": ["A carrier's mass is the harmonic mean over directions.", "The distance to the next band is the least at one k-point, among the states within 0.1 eV of the edge.", "Spin–orbit coupling on its heavy atoms can change the masses markedly.", "Coordinates of k are in the reciprocal axes of the conventional cell."], "caution": "The crystal's structure or ground state is in some doubt; see the notes after the results.", "values": {"electron_mass_mₑ": 0.93, "electron_masses_by_direction_mₑ": {"in the ab plane": 0.63, "along c": 32}, "electron_density_of_states_mass_mₑ": 3.2, "effective_density_of_conduction_states_at_300_K_per_cm3": 1.5e+20, "conduction_bottom_at": "zone-boundary point k = (0.5, 0.5, 0.5)", "distance_to_the_next_conduction_band_eV": 2.54, "hole_mass_mₑ": 1.1, "hole_masses_by_direction_mₑ": {"in the ab plane": 0.82, "along c": 2.9}, "hole_density_of_states_mass_mₑ": 4.5, "effective_density_of_valence_states_at_300_K_per_cm3": 2.4e+20, "valence_top_at": "zone-boundary point k = (0.5, 0.5, 0)", "distance_to_the_next_valence_band_eV": 0.0}, "structure": {"cell": {"a": 7.78, "c": 9.056}, "sites": [["Rb", "4b", 0, 0.5, 0], ["Au", "2a", 0, 0, 0.2343], ["Br", "2a", 0, 0, 0.894], ["Br", "8c", 0.2255, 0.2255, 0.2539]], "relaxed_in": "r²SCAN+rVV10", "starting_structure": "a calculated one from the Alexandria database"}, "ground_state": {"method": "r²SCAN+rVV10", "program": "dft", "energy_above_hull_meV_per_atom": 28, "magnetic_order": "none"}, "notes_on_the_results": {"notes": ["The remaining notes are on the crystal's structure and ground state.", "In our tests on compounds of Rh, Ir, Pd, Pt or Au with oxygen or a halogen, so narrow a gap in r²SCAN+rVV10 was typically 45 to 65% narrower than HSE06's, which may itself be too wide."]}, "run_times": {"this_property": ["r²SCAN+rVV10 single point with band energies (8 atoms, 32 k-points, bands at 27 k-points): 10 s on 4 vCPUs (AMD EPYC).", "r²SCAN+rVV10 single point with band energies, 5 runs (8 atoms, 32 k-points): from 12 s (bands at 248 k-points) to 27 s (bands at 159 k-points) on 16 vCPUs, summing to 81 s.", "BoltzTraP2, band interpolation and Boltzmann transport (8 atoms, 4 bands, 658 irreducible k-points): 13 s on 4 vCPUs (Intel Xeon).", "Together these used 23 vCPU-minutes."]}}